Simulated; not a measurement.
{"material": "IrTe₂ on AlN(0001)", "family": "contacts to nitride semiconductors", "design": {"semiconductor": "AlN", "face": "(0001)", "contact": "IrTe2"}, "name": "IrTe₂ on AlN(0001)", "semiconductor": "AlN", "semiconductor_face": "(0001)", "contact": "IrTe2", "contact_structure": "relaxed from COD 9009106", "contact_space_group": "P-3m1", "spin": "none, so any magnetic order is left out", "terminating_element": null, "segregated_element": null, "method": "Periodic cells of alternating semiconductor and contact, each with two interfaces and its own orientation of the contact, which takes the strain. The learned potential PET-MAD chose each cell's endings and arrangement. Our DFT code then relaxed all but the semiconductor's middle in r²SCAN (PAW, 480 eV). A barrier joins r²SCAN's Fermi level to the bulk's HSE06 band edges through the electrostatic potential in that middle, with spin–orbit coupling in the valence edge. It is the named face's, and the interface energy is the mean of that face's and the opposite one's. The interface energy is against the bulk semiconductor and the strained contact, whose strain energy is the learned potential's, at the chemical potentials given, which are in the middle of any range that is left free, and against the pure element for any added atoms. That with no reservoir has each cell at the potentials that favour it least, of those that the two crystals allow. A relaxation has settled once its forces are under 0.12 eV/Å and the next step promises under 0.03 eV, or once they are under 0.35 eV/Å and two steps have gained under 0.03 eV.", "check_against_measurements": {"summary": "This method failed its comparison with measurements on such contacts. Against published electron barriers of 13 contacts on GaN and AlN, it was 1.16 eV off (root mean square), though studies of n-type and p-type layers differ by more than that among themselves. Within one study, the difference between two contacts was 1.00 eV off, which is worse than the 0.42 eV of predicting none. AlGaN₂, BN, most compounds and interface energies are unchecked. That comparison came before the search was made to favour stoichiometric faces, and a rerun of most of its cases was still worse than predicting none. The calculated gaps of GaN and AlN are 3.15 and 5.61 eV, against a measured 3.43 (Liu et al., MRS Proceedings) and 6.02 (Physical Review B 82, 075208, 2010). So these values are this method's, and aren't known to be a real contact's.", "properties": {}}, "notes": ["on this polar face the barrier is rough, as the potential's slope in the semiconductor's middle is followed in a straight line to the face", "every interface is clean and at 0 K; the search lets the outer 3 to 4 Å of each crystal mix, which for a reactive metal can take up most or all of the contact, as that may be only 11 Å thick", "the search is short and can miss the lowest arrangement, and the barriers have no image lowering or band bending", "the k-mesh is shifted to leave out the zone's centre, so states at a band's very edge aren't sampled; a negative barrier means that the Fermi level lies in the band, and its size is rough", "VASP supplied the band edges' small steps from the k-mesh to the true extrema, and the spin–orbit shift", "in choosing the cells, any more or less N than a stoichiometric face has was priced at whichever end of the semiconductor's range of chemical potentials favours it least", "the search could add or remove outer atoms, so the element that meets the contact needn't be the one that usually ends this face"], "electron_barrier_eV": 1.69, "hole_barrier_eV": 3.92, "hse06_band_gap_eV": 5.61, "interface_energy_J_per_m2": 2.06, "interface_energy_with_no_reservoir_J_per_m2": 2.13, "values_are": "means over the cells", "cells_without_a_result": 0, "barrier_standard_error_eV": 0.27, "barrier_standard_error_is": "from these cells' scatter", "chemical_potentials_against_the_elements_eV": {"Al": -1.63, "N": -1.63, "Ir": -0.46, "Te": -0.23}, "cells": [{"contact_face": "(0001)", "contact_strains_percent": [3.8, 3.8], "area_angstrom2": 58.5, "formula": "Al63Ir12N63Te24", "electron_barrier_eV": 1.96, "hole_barrier_eV": 3.65, "interface_energy_J_per_m2": 1.88, "rough_electron_barrier_at_the_opposite_face_eV": 3.36, "k_mesh": [4, 4, 1], "largest_force_eV_per_angstrom": 0.051, "relaxation_settled": true, "thickest_mixed_layer_angstrom": 0.0, "contact_atoms": 36, "contact_atoms_over_3.6_angstrom_from_the_semiconductors": 24, "structure_from_the_learned_potential": {"lattice_angstrom": [[-1.553, 8.069, 0.0], [-6.212, -5.38, 0.0], [-1.466, -5.226, 38.639]], "species": ["Te", "Te", "Te", "Te", "Ir", "Ir", "Te", "Te", "Te", "Te", "N", "N", "N", "N", "N", "N", "N", "Al", "Al", "Al", "Al", "Al", "Al", "Al", "N", "N", "N", "N", "N", "N", "N", "Al", "Al", "Al", "Al", "Al", "Al", "Al", "N", "N", "N", "N", "N", "N", "N", "Al", "Al", "Al", "Al", "Al", "Al", "Al", "N", "N", "N", "N", "N", "N", "N", "Al", "Al", "Al", "Al", "Al", "Al", "Al", "N", "N", "N", "N", "N", "N", "N", "Al", "Al", "Al", "Al", "Al", "Al", "Al", "N", "N", "N", "N", "N", "N", "N", "Al", "Al", "Al", "Al", "Al", "Al", "Al", "N", "N", "N", "N", "N", "N", "N", "Al", "Al", "Al", "Al", "Al", "Al", "Al", "N", "N", "N", "N", "N", "N", "N", "Al", "Al", "Al", "Al", "Al", "Al", "Al", "N", "N", "N", "N", "N", "N", "N", "Al", "Al", "Al", "Al", "Al", "Al", "Al", "Te", "Te", "Te", "Te", "Ir", "Ir", "Te", "Te", "Te", "Te", "Ir", "Ir", "Ir", "Ir", "Te", "Te", "Te", "Te", "Te", "Te", "Te", "Te", "Ir", "Ir", "Ir", "Ir"], "cartesian_positions_angstrom": [[-4.569, -1.249, -15.2], [-1.454, 1.368, -15.206], [-5.237, 2.696, -15.029], [-2.407, 5.483, -15.053], [-2.919, 5.512, -12.407], [-4.796, 2.584, -12.37], [-4.044, -2.931, -12.379], [-2.108, 3.071, -12.366], [-3.531, 0.226, -12.341], [-7.503, 2.172, -12.315], [-1.61, 2.716, -10.299], [-4.596, -2.719, -10.291], [-7.754, 2.662, -10.27], [-3.13, 0.029, -10.24], [-3.107, 5.395, -10.23], [-4.67, 2.68, -10.205], [-6.21, -0.017, -10.074], [-6.21, -3.578, -9.763], [-1.572, -0.914, -9.681], [-4.705, -0.892, -9.662], [-1.535, 4.548, -9.644], [-6.173, 1.731, -9.623], [-4.608, 4.451, -9.628], [-3.146, 1.811, -9.618], [-6.221, -3.576, -7.859], [-1.554, -0.883, -7.793], [-4.628, -0.926, -7.761], [-3.105, 1.785, -7.754], [-4.653, 4.48, -7.754], [-1.581, 4.466, -7.747], [-6.212, 1.82, -7.732], [-6.21, -0.008, -7.221], [-6.214, -5.366, -7.179], [-4.66, -2.702, -7.173], [-1.552, 2.69, -7.166], [-3.106, 5.386, -7.158], [-3.105, -0.011, -7.154], [-4.66, 2.692, -7.142], [-4.666, -2.7, -5.28], [-6.211, -0.004, -5.296], [-3.105, -0.002, -5.268], [-4.653, 2.69, -5.259], [-0.006, 0.007, -5.284], [-1.547, 2.682, -5.276], [-3.108, 5.387, -5.268], [-6.212, -3.589, -4.67], [-1.548, 4.485, -4.687], [-4.666, -0.899, -4.686], [-6.214, 1.787, -4.689], [-1.552, -0.894, -4.673], [-3.103, 1.791, -4.673], [-4.66, 4.484, -4.674], [-6.212, -3.586, -2.781], [-1.553, 4.483, -2.781], [-4.659, -0.897, -2.781], [-6.212, 1.793, -2.781], [-1.553, -0.897, -2.781], [-3.106, 1.793, -2.781], [-4.659, 4.483, -2.781], [-4.659, -2.69, -2.193], [-6.212, 0.0, -2.193], [-3.106, 0.0, -2.193], [-4.659, 2.69, -2.193], [0.0, 0.0, -2.193], [-1.553, 2.69, -2.193], [-3.106, 5.38, -2.193], [-4.659, -2.69, -0.294], [-6.212, 0.0, -0.294], [-3.106, 0.0, -0.294], [-4.659, 2.69, -0.294], [0.0, 0.0, -0.294], [-1.553, 2.69, -0.294], [-3.106, 5.38, -0.294], [-6.212, -3.586, 0.294], [-1.553, 4.483, 0.294], [-4.659, -0.897, 0.294], [-6.212, 1.793, 0.294], [-1.553, -0.897, 0.294], [-3.106, 1.793, 0.294], [-4.659, 4.483, 0.294], [-6.212, -3.586, 2.193], [-1.553, 4.483, 2.193], [-4.659, -0.897, 2.193], [-6.212, 1.793, 2.193], [-1.553, -0.897, 2.193], [-3.106, 1.793, 2.193], [-4.659, 4.483, 2.193], [-4.659, -2.69, 2.781], [-6.212, 0.0, 2.781], [-3.106, 0.0, 2.781], [-4.659, 2.69, 2.781], [0.0, 0.0, 2.781], [-1.553, 2.69, 2.781], [-3.106, 5.38, 2.781], [-4.66, -2.688, 4.686], [-6.21, 0.004, 4.713], [-3.107, -0.0, 4.677], [-4.663, 2.689, 4.706], [0.005, -0.0, 4.706], [-1.55, 2.688, 4.682], [-3.109, 5.378, 4.684], [-6.21, -3.578, 5.262], [-1.562, 4.478, 5.253], [-4.646, -0.9, 5.262], [-6.212, 1.796, 5.282], [-1.562, -0.898, 5.251], [-3.099, 1.787, 5.251], [-4.664, 4.49, 5.26], [-3.09, 1.787, 7.151], [-1.571, -0.895, 7.15], [-1.568, 4.473, 7.161], [-4.669, 4.498, 7.173], [-4.636, -0.904, 7.178], [-6.208, -3.575, 7.181], [-6.21, 1.794, 7.269], [-6.209, -0.059, 7.685], [-4.597, 2.715, 7.711], [-0.06, 0.016, 7.712], [-3.114, 5.394, 7.737], [-1.56, 2.685, 7.752], [-4.662, -2.684, 7.772], [-3.093, 0.016, 7.78], [-6.206, -0.026, 9.62], [-3.124, 5.368, 9.633], [-4.636, 2.701, 9.636], [-1.543, 2.693, 9.659], [-1.59, 8.033, 9.647], [-3.073, 0.047, 9.686], [-4.696, -2.664, 9.737], [-6.204, 1.79, 9.721], [-1.565, 4.486, 10.18], [-4.673, 4.489, 10.232], [-6.254, -3.636, 10.232], [-4.629, -0.828, 10.245], [-1.596, -0.948, 10.398], [-3.092, 1.846, 10.422], [-0.829, 0.927, 12.798], [-1.64, 4.7, 12.817], [-4.226, -0.011, 12.845], [-4.897, 4.251, 12.841], [-1.984, -1.479, 12.898], [-3.004, 2.389, 12.942], [-6.081, -0.238, 15.766], [-2.99, 2.437, 15.65], [-5.338, -4.261, 15.762], [-2.16, -1.566, 15.631], [-2.216, 4.685, 16.93], [-5.315, 2.002, 16.925], [-1.438, 0.658, 16.95], [-4.519, -2.022, 16.91], [-1.441, 6.926, 18.236], [-4.543, 4.248, 18.221], [-0.66, 2.912, 18.235], [-3.762, 0.207, 18.233], [-6.043, -0.262, 20.934], [-2.913, 2.466, 20.984], [-5.332, -4.247, 20.965], [-2.134, -1.58, 21.028], [-2.117, 4.688, 22.327], [-5.302, 2.027, 22.192], [-1.424, 0.674, 22.355], [-4.477, -2.035, 22.27]]}, "structure_relaxed_in_r2scan": {"lattice_angstrom": [[-1.553, 8.069, 0.0], [-6.212, -5.38, 0.0], [-1.485, -5.125, 38.739]], "species": ["Te", "Te", "Te", "Te", "Ir", "Ir", "Te", "Te", "Te", "Te", "N", "N", "N", "N", "N", "N", "N", "Al", "Al", "Al", "Al", "Al", "Al", "Al", "N", "N", "N", "N", "N", "N", "N", "Al", "Al", "Al", "Al", "Al", "Al", "Al", "N", "N", "N", "N", "N", "N", "N", "Al", "Al", "Al", "Al", "Al", "Al", "Al", "N", "N", "N", "N", "N", "N", "N", "Al", "Al", "Al", "Al", "Al", "Al", "Al", "N", "N", "N", "N", "N", "N", "N", "Al", "Al", "Al", "Al", "Al", "Al", "Al", "N", "N", "N", "N", "N", "N", "N", "Al", "Al", "Al", "Al", "Al", "Al", "Al", "N", "N", "N", "N", "N", "N", "N", "Al", "Al", "Al", "Al", "Al", "Al", "Al", "N", "N", "N", "N", "N", "N", "N", "Al", "Al", "Al", "Al", "Al", "Al", "Al", "N", "N", "N", "N", "N", "N", "N", "Al", "Al", "Al", "Al", "Al", "Al", "Al", "Te", "Te", "Te", "Te", "Ir", "Ir", "Te", "Te", "Te", "Te", "Ir", "Ir", "Ir", "Ir", "Te", "Te", "Te", "Te", "Te", "Te", "Te", "Te", "Ir", "Ir", "Ir", "Ir"], "cartesian_positions_angstrom": [[-4.501, -1.207, -15.19], [-1.42, 1.408, -15.229], [-5.221, 2.717, -15.026], [-2.376, 5.524, -15.057], [-3.024, 5.641, -12.376], [-4.78, 2.555, -12.332], [-4.072, -3.001, -12.368], [-2.199, 3.173, -12.363], [-3.441, 0.047, -12.332], [-7.464, 2.209, -12.311], [-1.621, 2.74, -10.294], [-4.599, -2.729, -10.264], [-7.741, 2.671, -10.237], [-3.112, 0.019, -10.191], [-3.118, 5.415, -10.197], [-4.664, 2.675, -10.166], [-6.204, -0.02, -10.018], [-6.222, -3.567, -9.768], [-1.556, -0.899, -9.662], [-4.69, -0.899, -9.654], [-1.543, 4.551, -9.644], [-6.173, 1.739, -9.618], [-4.613, 4.454, -9.617], [-3.137, 1.807, -9.624], [-6.224, -3.57, -7.839], [-1.543, -0.882, -7.759], [-4.625, -0.928, -7.738], [-3.103, 1.785, -7.737], [-4.653, 4.48, -7.73], [-1.589, 4.467, -7.728], [-6.212, 1.823, -7.708], [-6.211, -0.008, -7.24], [-6.21, -5.36, -7.176], [-4.662, -2.702, -7.173], [-1.555, 2.691, -7.167], [-3.108, 5.389, -7.155], [-3.101, -0.011, -7.157], [-4.656, 2.69, -7.146], [-4.666, -2.7, -5.269], [-6.21, -0.002, -5.292], [-3.105, -0.001, -5.259], [-4.651, 2.69, -5.251], [-0.004, 0.011, -5.271], [-1.548, 2.684, -5.266], [-3.108, 5.387, -5.256], [-6.213, -3.587, -4.674], [-1.546, 4.486, -4.696], [-4.667, -0.898, -4.696], [-6.213, 1.787, -4.699], [-1.552, -0.892, -4.68], [-3.102, 1.791, -4.68], [-4.659, 4.484, -4.681], [-6.212, -3.586, -2.781], [-1.553, 4.483, -2.781], [-4.659, -0.897, -2.781], [-6.212, 1.793, -2.781], [-1.553, -0.897, -2.781], [-3.106, 1.793, -2.781], [-4.659, 4.483, -2.781], [-4.659, -2.69, -2.193], [-6.212, 0.0, -2.193], [-3.106, 0.0, -2.193], [-4.659, 2.69, -2.193], [0.0, 0.0, -2.193], [-1.553, 2.69, -2.193], [-3.106, 5.38, -2.193], [-4.659, -2.69, -0.294], [-6.212, 0.0, -0.294], [-3.106, 0.0, -0.294], [-4.659, 2.69, -0.294], [0.0, 0.0, -0.294], [-1.553, 2.69, -0.294], [-3.106, 5.38, -0.294], [-6.212, -3.586, 0.294], [-1.553, 4.483, 0.294], [-4.659, -0.897, 0.294], [-6.212, 1.793, 0.294], [-1.553, -0.897, 0.294], [-3.106, 1.793, 0.294], [-4.659, 4.483, 0.294], [-6.212, -3.586, 2.193], [-1.553, 4.483, 2.193], [-4.659, -0.897, 2.193], [-6.212, 1.793, 2.193], [-1.553, -0.897, 2.193], [-3.106, 1.793, 2.193], [-4.659, 4.483, 2.193], [-4.659, -2.69, 2.781], [-6.212, 0.0, 2.781], [-3.106, 0.0, 2.781], [-4.659, 2.69, 2.781], [0.0, 0.0, 2.781], [-1.553, 2.69, 2.781], [-3.106, 5.38, 2.781], [-4.662, -2.689, 4.682], [-6.21, 0.001, 4.699], [-3.108, -0.002, 4.676], [-4.663, 2.689, 4.694], [0.004, -0.002, 4.694], [-1.55, 2.686, 4.68], [-3.11, 5.376, 4.682], [-6.21, -3.584, 5.271], [-1.559, 4.477, 5.259], [-4.649, -0.902, 5.271], [-6.212, 1.792, 5.282], [-1.56, -0.898, 5.259], [-3.102, 1.788, 5.258], [-4.667, 4.487, 5.268], [-3.096, 1.789, 7.15], [-1.568, -0.897, 7.15], [-1.563, 4.474, 7.158], [-4.676, 4.492, 7.173], [-4.641, -0.907, 7.179], [-6.209, -3.586, 7.18], [-6.211, 1.788, 7.226], [-6.209, -0.047, 7.712], [-4.615, 2.704, 7.729], [-0.046, 0.0, 7.736], [-3.116, 5.387, 7.747], [-1.559, 2.682, 7.763], [-4.668, -2.688, 7.799], [-3.094, 0.014, 7.793], [-6.205, -0.025, 9.631], [-3.126, 5.36, 9.624], [-4.645, 2.696, 9.635], [-1.544, 2.69, 9.649], [-1.584, 8.022, 9.654], [-3.078, 0.045, 9.681], [-4.701, -2.67, 9.747], [-6.204, 1.785, 9.834], [-1.572, 4.478, 10.204], [-4.669, 4.486, 10.261], [-6.266, -3.643, 10.268], [-4.623, -0.833, 10.278], [-1.607, -0.958, 10.417], [-3.088, 1.85, 10.43], [-0.848, 0.938, 12.804], [-1.648, 4.725, 12.818], [-4.2, 0.022, 12.866], [-4.908, 4.259, 12.861], [-2.006, -1.482, 12.868], [-3.012, 2.425, 12.913], [-5.98, -0.222, 15.776], [-2.918, 2.476, 15.684], [-5.233, -4.247, 15.77], [-2.101, -1.533, 15.668], [-2.146, 4.712, 16.931], [-5.233, 2.012, 16.953], [-1.364, 0.681, 16.954], [-4.442, -2.012, 16.952], [-1.378, 6.918, 18.258], [-4.456, 4.244, 18.257], [-0.599, 2.901, 18.254], [-3.674, 0.2, 18.284], [-6.029, -0.1, 21.022], [-2.875, 2.609, 21.076], [-5.307, -4.093, 21.049], [-2.131, -1.43, 21.116], [-2.102, 4.833, 22.385], [-5.267, 2.163, 22.246], [-1.381, 0.808, 22.406], [-4.483, -1.903, 22.367]]}}, {"contact_face": "(10-10)", "contact_strains_percent": [4.6, -3.0], "area_angstrom2": 66.8, "formula": "Al72Ir11N72Te27", "electron_barrier_eV": 1.42, "hole_barrier_eV": 4.19, "interface_energy_J_per_m2": 2.25, "rough_electron_barrier_at_the_opposite_face_eV": 4.01, "k_mesh": [6, 2, 1], "largest_force_eV_per_angstrom": 0.093, "relaxation_settled": true, "thickest_mixed_layer_angstrom": 0.0, "contact_atoms": 38, "contact_atoms_over_3.6_angstrom_from_the_semiconductors": 30, "structure_from_the_learned_potential": {"lattice_angstrom": [[0.0, 5.38, 0.0], [-12.424, 0.0, 0.0], [4.14, 2.872, 38.187]], "species": ["Te", "Te", "Te", "Ir", "Ir", "Te", "Te", "Te", "N", "N", "N", "N", "N", "N", "N", "N", "Al", "Al", "Al", "Al", "Al", "Al", "Al", "Al", "N", "N", "N", "N", "N", "N", "N", "N", "Al", "Al", "Al", "Al", "Al", "Al", "Al", "Al", "N", "N", "N", "N", "N", "N", "N", "N", "Al", "Al", "Al", "Al", "Al", "Al", "Al", "Al", "N", "N", "N", "N", "N", "N", "N", "N", "Al", "Al", "Al", "Al", "Al", "Al", "Al", "Al", "N", "N", "N", "N", "N", "N", "N", "N", "Al", "Al", "Al", "Al", "Al", "Al", "Al", "Al", "N", "N", "N", "N", "N", "N", "N", "N", "Al", "Al", "Al", "Al", "Al", "Al", "Al", "Al", "N", "N", "N", "N", "N", "N", "N", "N", "Al", "Al", "Al", "Al", "Al", "Al", "Al", "Al", "N", "N", "N", "N", "N", "N", "N", "N", "Al", "Al", "Al", "Al", "Al", "Al", "Al", "Al", "N", "N", "N", "N", "N", "N", "N", "N", "Al", "Al", "Al", "Al", "Al", "Al", "Al", "Al", "Te", "Te", "Te", "Te", "Te", "Te", "Ir", "Ir", "Ir", "Te", "Te", "Te", "Te", "Te", "Te", "Ir", "Ir", "Ir", "Te", "Te", "Te", "Te", "Te", "Te", "Ir", "Ir", "Ir", "Te", "Te", "Te"], "cartesian_positions_angstrom": [[-3.106, 1.694, -13.887], [-7.079, 1.558, -13.756], [-11.556, 1.561, -13.756], [-5.046, 3.031, -12.663], [-1.167, 3.034, -12.66], [-3.108, 4.662, -12.247], [-11.352, 4.001, -11.992], [-7.293, 3.991, -11.996], [-1.522, 2.627, -10.382], [-4.692, 2.627, -10.384], [-10.899, 2.83, -10.243], [-7.743, 2.827, -10.244], [-3.107, 5.257, -10.243], [-12.326, 5.291, -10.21], [-6.309, 5.294, -10.206], [-9.319, 0.052, -10.01], [-3.107, 1.772, -9.828], [-12.412, 1.746, -9.779], [-6.225, 1.747, -9.779], [-9.321, 1.845, -9.751], [-1.469, 4.388, -9.689], [-4.747, 4.388, -9.689], [-7.838, 4.574, -9.423], [-10.798, 4.574, -9.42], [-3.106, 1.769, -7.883], [-12.416, 1.779, -7.828], [-6.22, 1.78, -7.828], [-9.318, 1.861, -7.781], [-1.547, 4.459, -7.799], [-4.664, 4.459, -7.799], [-7.758, 4.494, -7.6], [-10.878, 4.494, -7.598], [-3.106, 5.363, -7.226], [-4.656, 2.662, -7.218], [-1.557, 2.661, -7.218], [-7.756, 2.682, -7.142], [-10.881, 2.682, -7.142], [-0.029, 0.009, -7.149], [-6.184, 0.009, -7.151], [-9.318, 0.059, -7.126], [-9.318, 0.02, -5.238], [-10.881, 2.678, -5.252], [-6.189, 5.386, -5.26], [-7.755, 2.679, -5.252], [-3.106, 5.376, -5.311], [-4.652, 2.68, -5.305], [-0.023, 0.006, -5.259], [-1.56, 2.68, -5.305], [-10.877, 4.488, -4.687], [-0.011, 1.792, -4.671], [-7.759, 4.488, -4.687], [-9.318, 1.801, -4.66], [-4.649, 4.475, -4.689], [-6.202, 1.793, -4.671], [-1.563, 4.475, -4.689], [-3.106, 1.783, -4.692], [-10.871, 4.483, -2.781], [0.0, 1.793, -2.781], [-7.765, 4.483, -2.781], [-9.318, 1.793, -2.781], [-4.659, 4.483, -2.781], [-6.212, 1.793, -2.781], [-1.553, 4.483, -2.781], [-3.106, 1.793, -2.781], [-9.318, 0.0, -2.193], [-10.871, 2.69, -2.193], [-6.212, 5.38, -2.193], [-7.765, 2.69, -2.193], [-3.106, 5.38, -2.193], [-4.659, 2.69, -2.193], [0.0, 0.0, -2.193], [-1.553, 2.69, -2.193], [-9.318, 0.0, -0.294], [-10.871, 2.69, -0.294], [-6.212, 5.38, -0.294], [-7.765, 2.69, -0.294], [-3.106, 5.38, -0.294], [-4.659, 2.69, -0.294], [0.0, 0.0, -0.294], [-1.553, 2.69, -0.294], [-10.871, 4.483, 0.294], [0.0, 1.793, 0.294], [-7.765, 4.483, 0.294], [-9.318, 1.793, 0.294], [-4.659, 4.483, 0.294], [-6.212, 1.793, 0.294], [-1.553, 4.483, 0.294], [-3.106, 1.793, 0.294], [-10.871, 4.483, 2.193], [0.0, 1.793, 2.193], [-7.765, 4.483, 2.193], [-9.318, 1.793, 2.193], [-4.659, 4.483, 2.193], [-6.212, 1.793, 2.193], [-1.553, 4.483, 2.193], [-3.106, 1.793, 2.193], [-9.318, 0.0, 2.781], [-10.871, 2.69, 2.781], [-6.212, 5.38, 2.781], [-7.765, 2.69, 2.781], [-3.106, 5.38, 2.781], [-4.659, 2.69, 2.781], [0.0, 0.0, 2.781], [-1.553, 2.69, 2.781], [-9.318, 0.005, 4.705], [-10.867, 2.69, 4.699], [-6.221, 5.384, 4.701], [-7.769, 2.69, 4.699], [-3.106, 5.381, 4.704], [-4.666, 2.683, 4.686], [0.009, 0.004, 4.701], [-1.546, 2.683, 4.687], [-10.864, 4.479, 5.265], [0.009, 1.799, 5.264], [-7.772, 4.479, 5.266], [-9.318, 1.798, 5.277], [-4.671, 4.474, 5.232], [-6.221, 1.799, 5.265], [-1.542, 4.474, 5.232], [-3.106, 1.808, 5.243], [-4.67, 4.462, 7.14], [-1.541, 4.462, 7.14], [-3.106, 1.821, 7.173], [-10.864, 4.477, 7.192], [-7.769, 4.477, 7.193], [-12.412, 1.804, 7.205], [-6.222, 1.804, 7.206], [-9.316, 1.802, 7.215], [-3.106, 5.375, 7.596], [-0.005, 5.374, 7.695], [-6.206, 5.374, 7.697], [-9.316, 0.003, 7.744], [-1.544, 2.692, 7.736], [-4.668, 2.692, 7.738], [-10.859, 2.699, 7.786], [-7.775, 2.699, 7.788], [-3.107, -0.0, 9.452], [-0.052, 5.361, 9.597], [-6.159, 5.362, 9.598], [-9.315, 5.377, 9.661], [-1.55, 2.685, 9.762], [-4.662, 2.686, 9.765], [-10.86, 2.715, 9.779], [-7.775, 2.713, 9.784], [-3.106, 1.732, 10.16], [-1.61, 4.517, 10.155], [-4.602, 4.518, 10.16], [-7.733, 4.545, 10.248], [-10.901, 4.547, 10.244], [-12.412, 1.745, 10.258], [-6.224, 1.744, 10.264], [-9.319, 1.74, 10.36], [-3.102, 0.066, 12.356], [-7.343, 0.632, 12.496], [-11.263, 0.656, 12.484], [-9.305, 3.451, 14.304], [-1.003, 3.389, 14.323], [-5.197, 3.383, 14.343], [-11.376, 4.944, 15.06], [-7.238, 4.936, 15.087], [-3.102, 4.872, 15.071], [-1.045, 0.962, 15.959], [-5.153, 0.948, 16.007], [-9.308, 0.995, 15.983], [-3.091, 4.042, 17.588], [-7.248, 4.05, 17.579], [-11.376, 4.096, 17.565], [-5.169, 5.441, 18.556], [-9.308, 5.529, 18.533], [-1.031, 5.525, 18.528], [-3.113, 1.418, 19.629], [-7.228, 1.422, 19.631], [-11.384, 1.517, 19.547], [-5.175, 4.266, 21.006], [-9.307, 4.324, 20.886], [-1.04, 4.327, 20.88], [-7.225, 5.637, 22.049], [-11.387, 5.673, 21.897], [-3.124, 5.634, 22.046], [-5.176, 1.721, 22.863], [-9.308, 1.588, 23.045], [-1.047, 1.588, 23.044]]}, "structure_relaxed_in_r2scan": {"lattice_angstrom": [[0.0, 5.38, 0.0], [-12.424, 0.0, 0.0], [4.152, 2.783, 38.084]], "species": ["Te", "Te", "Te", "Ir", "Ir", "Te", "Te", "Te", "N", "N", "N", "N", "N", "N", "N", "N", "Al", "Al", "Al", "Al", "Al", "Al", "Al", "Al", "N", "N", "N", "N", "N", "N", "N", "N", "Al", "Al", "Al", "Al", "Al", "Al", "Al", "Al", "N", "N", "N", "N", "N", "N", "N", "N", "Al", "Al", "Al", "Al", "Al", "Al", "Al", "Al", "N", "N", "N", "N", "N", "N", "N", "N", "Al", "Al", "Al", "Al", "Al", "Al", "Al", "Al", "N", "N", "N", "N", "N", "N", "N", "N", "Al", "Al", "Al", "Al", "Al", "Al", "Al", "Al", "N", "N", "N", "N", "N", "N", "N", "N", "Al", "Al", "Al", "Al", "Al", "Al", "Al", "Al", "N", "N", "N", "N", "N", "N", "N", "N", "Al", "Al", "Al", "Al", "Al", "Al", "Al", "Al", "N", "N", "N", "N", "N", "N", "N", "N", "Al", "Al", "Al", "Al", "Al", "Al", "Al", "Al", "N", "N", "N", "N", "N", "N", "N", "N", "Al", "Al", "Al", "Al", "Al", "Al", "Al", "Al", "Te", "Te", "Te", "Te", "Te", "Te", "Ir", "Ir", "Ir", "Te", "Te", "Te", "Te", "Te", "Te", "Ir", "Ir", "Ir", "Te", "Te", "Te", "Te", "Te", "Te", "Ir", "Ir", "Ir", "Te", "Te", "Te"], "cartesian_positions_angstrom": [[-3.106, 1.659, -13.808], [-7.074, 1.479, -13.725], [-11.561, 1.474, -13.723], [-5.051, 2.994, -12.659], [-1.16, 2.992, -12.658], [-3.105, 4.618, -12.213], [-11.243, 3.785, -12.049], [-7.387, 3.796, -12.047], [-1.527, 2.633, -10.332], [-4.686, 2.632, -10.332], [-10.888, 2.797, -10.217], [-7.744, 2.799, -10.218], [-3.106, 5.256, -10.242], [-12.354, 5.327, -10.129], [-6.282, 5.323, -10.133], [-9.318, 0.033, -10.014], [-3.106, 1.774, -9.809], [-12.429, 1.744, -9.736], [-6.207, 1.742, -9.737], [-9.316, 1.817, -9.722], [-1.456, 4.402, -9.674], [-4.755, 4.401, -9.675], [-7.812, 4.581, -9.454], [-10.825, 4.582, -9.456], [-3.106, 1.764, -7.851], [-12.416, 1.797, -7.78], [-6.219, 1.796, -7.781], [-9.318, 1.85, -7.759], [-1.56, 4.459, -7.768], [-4.653, 4.459, -7.769], [-7.762, 4.489, -7.606], [-10.873, 4.489, -7.607], [-3.106, 5.363, -7.21], [-4.652, 2.666, -7.209], [-1.56, 2.666, -7.209], [-7.758, 2.688, -7.138], [-10.878, 2.688, -7.138], [-0.024, 0.008, -7.171], [-6.188, 0.008, -7.17], [-9.318, 0.046, -7.143], [-9.318, 0.019, -5.236], [-10.877, 2.681, -5.239], [-6.192, 5.384, -5.258], [-7.758, 2.681, -5.239], [-3.106, 5.378, -5.29], [-4.65, 2.682, -5.288], [-0.02, 0.005, -5.258], [-1.562, 2.682, -5.287], [-10.876, 4.49, -4.699], [-0.01, 1.791, -4.684], [-7.759, 4.49, -4.699], [-9.318, 1.8, -4.668], [-4.651, 4.477, -4.698], [-6.202, 1.791, -4.684], [-1.56, 4.477, -4.698], [-3.106, 1.785, -4.695], [-10.871, 4.483, -2.781], [0.0, 1.793, -2.781], [-7.765, 4.483, -2.781], [-9.318, 1.793, -2.781], [-4.659, 4.483, -2.781], [-6.212, 1.793, -2.781], [-1.553, 4.483, -2.781], [-3.106, 1.793, -2.781], [-9.318, 0.0, -2.193], [-10.871, 2.69, -2.193], [-6.212, 5.38, -2.193], [-7.765, 2.69, -2.193], [-3.106, 5.38, -2.193], [-4.659, 2.69, -2.193], [0.0, 0.0, -2.193], [-1.553, 2.69, -2.193], [-9.318, 0.0, -0.294], [-10.871, 2.69, -0.294], [-6.212, 5.38, -0.294], [-7.765, 2.69, -0.294], [-3.106, 5.38, -0.294], [-4.659, 2.69, -0.294], [0.0, 0.0, -0.294], [-1.553, 2.69, -0.294], [-10.871, 4.483, 0.294], [0.0, 1.793, 0.294], [-7.765, 4.483, 0.294], [-9.318, 1.793, 0.294], [-4.659, 4.483, 0.294], [-6.212, 1.793, 0.294], [-1.553, 4.483, 0.294], [-3.106, 1.793, 0.294], [-10.871, 4.483, 2.193], [0.0, 1.793, 2.193], [-7.765, 4.483, 2.193], [-9.318, 1.793, 2.193], [-4.659, 4.483, 2.193], [-6.212, 1.793, 2.193], [-1.553, 4.483, 2.193], [-3.106, 1.793, 2.193], [-9.318, 0.0, 2.781], [-10.871, 2.69, 2.781], [-6.212, 5.38, 2.781], [-7.765, 2.69, 2.781], [-3.106, 5.38, 2.781], [-4.659, 2.69, 2.781], [0.0, 0.0, 2.781], [-1.553, 2.69, 2.781], [-9.318, 0.006, 4.698], [-10.867, 2.692, 4.692], [-6.22, 5.386, 4.694], [-7.768, 2.692, 4.692], [-3.106, 5.383, 4.696], [-4.666, 2.684, 4.679], [0.008, 0.006, 4.694], [-1.546, 2.684, 4.679], [-10.865, 4.481, 5.273], [0.008, 1.801, 5.275], [-7.771, 4.481, 5.273], [-9.318, 1.8, 5.284], [-4.67, 4.474, 5.239], [-6.22, 1.801, 5.275], [-1.542, 4.474, 5.239], [-3.106, 1.81, 5.252], [-4.669, 4.461, 7.13], [-1.542, 4.462, 7.13], [-3.106, 1.824, 7.165], [-10.867, 4.48, 7.183], [-7.768, 4.479, 7.183], [-12.414, 1.807, 7.2], [-6.221, 1.807, 7.2], [-9.318, 1.805, 7.204], [-3.106, 5.376, 7.614], [-0.01, 5.374, 7.716], [-6.202, 5.374, 7.715], [-9.317, 0.006, 7.76], [-1.545, 2.694, 7.771], [-4.667, 2.694, 7.771], [-10.858, 2.701, 7.812], [-7.778, 2.701, 7.813], [-3.106, 0.0, 9.446], [-0.056, 5.363, 9.597], [-6.156, 5.362, 9.595], [-9.316, 5.374, 9.65], [-1.547, 2.689, 9.763], [-4.666, 2.689, 9.765], [-10.855, 2.715, 9.768], [-7.781, 2.714, 9.771], [-3.105, 1.725, 10.199], [-1.62, 4.529, 10.195], [-4.592, 4.528, 10.195], [-7.733, 4.546, 10.26], [-10.901, 4.547, 10.257], [-12.401, 1.743, 10.29], [-6.235, 1.742, 10.29], [-9.319, 1.728, 10.416], [-3.103, 0.117, 12.37], [-7.35, 0.648, 12.486], [-11.258, 0.664, 12.478], [-9.302, 3.487, 14.271], [-0.994, 3.425, 14.285], [-5.196, 3.416, 14.304], [-11.37, 4.993, 15.029], [-7.236, 4.98, 15.052], [-3.096, 4.932, 15.005], [-1.036, 0.997, 15.955], [-5.149, 0.982, 15.988], [-9.305, 1.033, 15.985], [-3.092, 4.007, 17.495], [-7.24, 4.014, 17.504], [-11.372, 4.044, 17.487], [-5.161, 5.365, 18.508], [-9.295, 5.428, 18.501], [-1.036, 5.426, 18.489], [-3.092, 1.332, 19.593], [-7.233, 1.33, 19.597], [-11.379, 1.375, 19.541], [-5.164, 4.158, 20.919], [-9.289, 4.182, 20.84], [-1.038, 4.183, 20.83], [-7.215, 5.494, 21.986], [-11.376, 5.481, 21.854], [-3.112, 5.495, 21.981], [-5.162, 1.599, 22.742], [-9.305, 1.45, 22.968], [-1.024, 1.45, 22.966]]}}], "notes_on_the_results": {"notes": ["the search could add or remove atoms at the chemical potentials given, as if from a reservoir, and the interface energy includes what that gained; had the two crystals been their only source, with pure elements left over, the same cells would give 2.13 J/m², or less if those elements reacted in turn"]}, "run_times": ["structure search with the learned potential PET-MAD, 2 runs (162 to 182 atoms): 662 to 796 s each on 16 vCPUs (AMD EPYC).", "r²SCAN relaxation in our DFT code, 2 runs (162 to 182 atoms): 336 to 1,254 s each on 16 vCPUs (Intel Xeon).", "r²SCAN single point in our DFT code (162 atoms): 603 s on 16 vCPUs (Intel Xeon).", "r²SCAN single point in our DFT code (182 atoms): 194 s on 16 vCPUs (Intel Xeon)."]}